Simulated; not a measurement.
{"formula": "Ti2Rh6B", "space_group": "Fm-3m", "property": "surface energy and work function", "of": {"face": "(1 1 1)", "termination": "TiRh3, with B at 1.16 Å beneath it as cut"}, "method": {"name": "r²SCAN on a slab", "program": "dft", "known_error": "In our r²SCAN tests, work functions were 0.2 eV too low on average and up to 0.7 (37 faces of 16 crystals), and five elements' mean surface energies within 21% of measurement; compounds' are untested."}, "notes": ["The surface stress is rough: in our test on one face of a metal, it went from 0.8 to 1.9 N/m with the mesh and the thickness.", "The cut breaks 22.6 Rh–Rh (2.68 Å) and 22.6 Ti–Rh (2.77 Å) bonds per nm², for the two new faces together.", "The slab is bare and stoichiometric. A learned potential (PET-OMat) chose its cut and starting positions, from which r²SCAN relaxed it. A reconstruction may have been missed, and no other thickness was tried."], "values": {"surface_energy_J_per_m2": 2.47, "work_function_eV": 5.2, "tensile_surface_stress_averaged_over_directions_N_per_m": 1.1, "outer_atoms_move_out_from_slab_middle_A": {"Ti": -0.17, "Rh": -0.05}}, "structure": {"cell": {"a": 7.835}, "sites": [["Ti", "8c", 0.25, 0.25, 0.25], ["Rh", "24e", 0.2582, 0, 0], ["B", "4a", 0, 0, 0]], "relaxed_in": "r²SCAN", "starting_structure": "a calculated one from the Materials Project", "slab": {"atoms": 27, "thickness_A": 13.6, "surface_cell": {"a": 5.54, "b": 5.54, "gamma": 120.0}}}, "ground_state": {"method": "r²SCAN", "program": "dft", "energy_above_hull_meV_per_atom": 0, "magnetic_order": "none"}, "run_times": {"this_property": ["The learned potential PET-OMat, first guess at the structure, which DFT may not use (9 atoms): 9 s on 4 vCPUs (Intel Xeon).", "The learned potential PET-OMat, screening and relaxations of candidate slabs, 3 runs (at most 112 atoms): from 27 s (1 face) to 63 s (7 faces) on 16 vCPUs (Intel Xeon), summing to 2.2 min.", "r²SCAN relaxation in a fixed cell, 3 runs (cell with vacuum): from 27 s (27 atoms, 49 k-points, 5 steps) to 3.9 min (36 atoms, 35 k-points, 6 steps) on 4 vCPUs, summing to 5.9 min.", "r²SCAN single point, 6 runs: from 47 s (27 atoms, 100 k-points, cell with vacuum) to 2.5 min (9 atoms, 1,680 k-points) on 4 vCPUs, summing to 8.1 min.", "r²SCAN relaxation in a fixed cell (36 atoms, 35 k-points, cell with vacuum, 5 steps): 51 s on 16 vCPUs (Intel Xeon).", "r²SCAN single point (36 atoms, 70 k-points, cell with vacuum): 37 s on 16 vCPUs (Intel Xeon).", "Together these used 1.9 vCPU-hours.", "These runs were for 4 cuts of its faces together."]}}